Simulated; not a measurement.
{"formula": "CuScZrS4", "space_group": "Imma", "property": "electric field gradients and quadrupole couplings", "method": {"name": "r²SCAN", "program": "dft", "known_error": "In our tests on 74 crystals, 83 quadrupole couplings of various elements lay typically 10% from the measured ones, and within 25% four times in five, though small ones can be far off."}, "notes": ["The gradients are for atoms at rest. Vzz is the tensor's principal value of largest size. A coupling is the size of eQVzz/h, for the isotope's tabulated quadrupole moment Q (Stone, IAEA, INDC(NDS)-0833, 2021). A site's number counts its element's sites in the structure's order.", "The remaining notes are on the crystal's structure and ground state.", "r²SCAN puts Cu's and Ag's filled d levels too high, so such a compound's gap is typically 0.6 to 1.1 eV too narrow, and can close."], "caution": "Some of these results are doubtful; see the notes after them.", "structure": {"cell": {"a": 7.38, "b": 7.361, "c": 10.428}, "sites": [["Cu", "4e", 0, 0.25, 0.6207], ["Sc", "4a", 0, 0, 0], ["Zr", "4c", 0.25, 0.25, 0.25], ["S", "8h", 0, 0.0054, 0.2487], ["S", "8i", 0.2435, 0.25, 0.0048]], "relaxed_in": "r²SCAN", "starting_structure": "a calculated one from the Alexandria database"}, "values": {"sites": {"Cu": {"Vzz_1e21_V_per_m2": -0.91, "asymmetry": 0.89, "Vzz_axis": "along a", "isotope": "63Cu", "quadrupole_coupling_size_MHz": 4.85, "highest_NQR_line_MHz": 2.73}, "Sc": {"Vzz_1e21_V_per_m2": 0.88, "asymmetry": 0.26, "isotope": "45Sc", "quadrupole_coupling_size_MHz": 4.69, "highest_NQR_line_MHz": 0.998}, "Zr": {"Vzz_1e21_V_per_m2": -2.15, "asymmetry": 0.81, "isotope": "91Zr", "quadrupole_coupling_size_MHz": 9.14, "highest_NQR_line_MHz": 2.49}, "S1": {"Vzz_1e21_V_per_m2": 2.94, "asymmetry": 0.12, "isotope": "33S", "quadrupole_coupling_size_MHz": 4.93, "highest_NQR_line_MHz": 2.47}, "S2": {"Vzz_1e21_V_per_m2": 3.1, "asymmetry": 0.03, "isotope": "33S", "quadrupole_coupling_size_MHz": 5.2, "highest_NQR_line_MHz": 2.6}}}, "ground_state": {"method": "r²SCAN", "program": "dft", "energy_above_hull_meV_per_atom": 0, "magnetic_order": "none"}, "notes_on_the_results": {"notes": ["By Löwdin's projections, Cu's d orbitals hold 9.76 electrons, and dxy + dx²−y² − (dxz + dyz)/2 − dz² is 0.00, with z along the axis of Vzz. These counts move charge from anions to cations, so they compare only between sites with like neighbours, and to about 0.03 electron. A positive imbalance makes Vzz more positive, but uneven p orbitals, which aren't counted, often outweigh it.", "Where the asymmetry is near 1, Vzz's sign and axis say little."]}, "run_times": {"this_property": ["r²SCAN single point with electric field gradients, 2 runs (14 atoms): 11 s (300 k-points) and 12 s (9×9×9 k-mesh) on 16 vCPUs (AMD EPYC).", "r²SCAN single point (14 atoms, 300 k-points): 12 s on 16 vCPUs (AMD EPYC).", "Together these used 9.3 vCPU-minutes."]}}